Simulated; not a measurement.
{"material": "Cr(110) on MgF₂(110) (rutile structure)", "family": "metal films on oxides and halides", "design": {"metal": "Cr(110)", "substrate": "MgF2(110)"}, "interface": "Cr(110) on MgF₂(110) (rutile structure)", "metal_structure": "bcc", "model": "A clean film on a clean face, at 0 K. It is strained to a common cell with at least six of its atoms to a layer, and never to a smaller one or a multiple of that, even where the two lattices match, so it usually meets the face at many different sites. The work of adhesion is the work to part them, or twice the metal's surface energy if that is less. The contact angle follows from it by the Young–Dupré equation.", "method": "r²SCAN+rVV10 with PAW at 450 eV, in our DFT code. The learned potential PET-MAD searched for the face's reconstruction and the film's placing, and DFT relaxed the lowest that it found, with the ceramic's lower half held and the film's outer layers rigid. There is no dipole correction. Each material's crystal and surface energy, and an insulator's band edges, were calculated once beforehand, and aren't among this design's timed runs.", "check_against_measurements": {"summary": "The work of adhesion was compared with published wetting, mostly read at second hand (Harding 1970, Ogino 1973, Li 1992, Gladkikh 2015, and others). Nearly all is of liquid drops, whose works were divided by 0.78, the median ratio of the liquids' measured tensions to the calculated surface energies. On 46 pairs, changes were 0.73 J/m² off, against 0.84 for predicting none, but changes of substrate alone were no better than predicting none, and Fe, Co and Ni on silica came out about 1 J/m² too low. So the least change is supported only for a change of metal. A single contact angle, fitted to all pairs, does better, at 0.60. Pairs that reacted in the laboratory were left out, though some are allowed here, such as Ti on MgO. The angle was not scored, and the height and the barrier are unchecked. Three pairs that were found later, on Y₂O₃ and BaTiO₃, were missed by 0.4 to 0.6 J/m², and leave those figures nearly as they are. Only 16 of the listed crystals were compared, so the rest are unchecked, as are films of Sb, Bi and compounds.", "properties": {"work of adhesion": {"bar": "missed, with an error in a change of 0.73 J/m² where at most 0.45 was allowed, and 73% of signs right where 80% were needed", "least_change_taken_as_resolved": "0.8 J/m²"}}, "failed": {"a work of adhesion's change between two substrates": "an error in a change of 0.68 J/m², against a bar of 0.45 and 0.60 for predicting no change"}}, "warnings": ["This method makes chromium far too magnetic, with 2.4 to 2.8 μB inside test films and a lattice constant of 2.945 Å in our DFT code, and 2.7 μB and 2.950 Å for the crystal in VASP, against a measured 0.62 μB and 2.884 Å (as quoted by Harris-Lee et al. 2021, arXiv:2103.02532). Held nonmagnetic, in cells of other strains, its surface energy was a quarter higher, and its work to part about 0.1 J/m² higher on three oxides and 1.0 higher on one nitride. So its values needn't be real chromium's.", "The pair was screened for reactions by a potential with no spin, which can miss this metal's."], "work_of_adhesion_J_per_m2": 0.84, "work_to_part_J_per_m2": 0.84, "work_to_part_before_sides_relax_J_per_m2": 1.24, "work_to_part_by_PET_MAD_J_per_m2": 0.9, "given_back_as_sides_relax_J_per_m2": {"film": 0.04, "ceramic": 0.37}, "contact_angle_degrees": 137, "metal_surface_energy_J_per_m2": 3.13, "ceramic_surface_energy_mean_of_both_faces_J_per_m2": 0.91, "first_layer_above_highest_ceramic_atom_angstrom": 1.87, "first_layer_to_nearest_ceramic_atom": {"Cr–F": {"least_angstrom": 2.04, "mean_angstrom": 2.73, "film_atoms": 16, "film_atoms_near_the_least": 8, "near_means_within_angstrom": 0.35}, "Cr–Mg": {"least_angstrom": 3.22, "mean_angstrom": 3.44, "film_atoms": 16, "film_atoms_near_the_least": 12, "near_means_within_angstrom": 0.35}}, "in_the_top_angstrom_of_a_cell_of_the_bare_face": "1 F", "area_angstrom2": 98.9, "film_principal_strains": [0.0664, -0.0547], "angle_as_laid_between_film_shortest_in_plane_bond_and_face_shortest_repeat_degrees": 18.2, "k_mesh": [4, 2, 1], "electron_barrier_with_HSE06_edges_eV": 2.75, "ceramic_HSE06_gap_on_its_mesh_eV": 9.54, "barrier_range_over_the_middle_atoms_eV": 1.17, "barrier_definition": "The bulk's HSE06 conduction edge, lined up on the electrostatic potential at the slab's middle atoms, less the slab's r²SCAN+rVV10 Fermi level. The range is the span of those atoms' line-ups. That span is between single sites of a thin, relaxed slab, and isn't the mean's error. In 173 test designs the innermost atoms alone moved the mean by at most about 0.25 eV.", "bulk_HSE06_and_r2SCAN_edges_seconds_on_16_CPUs": 7, "structure_relaxed_by_PET_MAD": {"cell_angstrom": [[-6.511, 3.038, 0.0], [-6.511, -12.153, 0.0], [0.0, 0.0, 27.853]], "elements": ["F", "F", "F", "F", "F", "Mg", "Mg", "Mg", "Mg", "Mg", "Mg", "Mg", "Mg", "Mg", "Mg", "F", "F", "F", "F", "F", "F", "F", "F", "F", "F", "F", "F", "F", "F", "F", "F", "F", "F", "F", "F", "Mg", "Mg", "Mg", "Mg", "Mg", "Mg", "Mg", "Mg", "Mg", "Mg", "F", "F", "F", "F", "F", "F", "F", "F", "F", "F", "F", "F", "F", "F", "F", "F", "F", "F", "F", "F", "Mg", "Mg", "Mg", "Mg", "Mg", "Mg", "Mg", "Mg", "Mg", "Mg", "F", "F", "F", "F", "F", "F", "F", "F", "F", "F", "F", "F", "F", "F", "F", "Cr", "Cr", "Cr", "Cr", "Cr", "Cr", "Cr", "Cr", "Cr", "Cr", "Cr", "Cr", "Cr", "Cr", "Cr", "Cr", "Cr", "Cr", "Cr", "Cr", "Cr", "Cr", "Cr", "Cr", "Cr", "Cr", "Cr", "Cr", "Cr", "Cr", "Cr", "Cr", "Cr", "Cr", "Cr", "Cr", "Cr", "Cr", "Cr", "Cr", "Cr", "Cr", "Cr", "Cr", "Cr", "Cr", "Cr", "Cr", "Cr", "Cr", "Cr", "Cr", "Cr", "Cr", "Cr", "Cr", "Cr", "Cr", "Cr", "Cr", "Cr", "Cr", "Cr", "Cr"], "positions_angstrom": [[-9.766, -9.119, 5.5], [-9.766, -6.081, 5.5], [-9.766, -3.042, 5.5], [-3.255, -0.004, 5.5], [-3.255, -3.042, 5.5], [-9.764, -7.6, 6.635], [-9.764, -4.561, 6.635], [-3.253, -4.561, 6.635], [-3.253, 1.515, 6.635], [-3.253, -1.523, 6.635], [-6.509, -9.118, 6.85], [-6.509, -6.079, 6.85], [-6.509, -3.041, 6.85], [-6.509, 3.035, 6.85], [-6.509, -0.003, 6.85], [-11.793, -7.598, 6.673], [-5.281, -7.598, 6.673], [-5.281, -4.56, 6.673], [-5.281, 1.516, 6.673], [-5.281, -1.522, 6.673], [-7.736, -7.598, 6.669], [-7.736, -4.56, 6.669], [-7.736, -1.522, 6.669], [-7.736, -10.637, 6.669], [-1.224, -1.522, 6.669], [-9.764, -9.117, 8.052], [-9.764, -6.079, 8.052], [-9.764, -3.04, 8.052], [-3.253, -0.002, 8.052], [-3.253, -3.04, 8.052], [-6.511, -9.115, 8.766], [-6.511, -6.077, 8.766], [-6.511, -3.039, 8.766], [-6.511, 3.038, 8.766], [-6.511, -0.0, 8.766], [-6.511, -7.596, 10.04], [-6.511, -4.557, 10.04], [-6.511, -1.519, 10.04], [-6.511, -10.634, 10.04], [-6.511, 1.519, 10.04], [-9.767, -9.115, 10.04], [-9.767, -6.076, 10.04], [-3.256, -6.076, 10.04], [-3.256, 0.0, 10.04], [-3.256, -3.038, 10.04], [-8.483, -7.596, 10.04], [-8.483, -4.557, 10.04], [-8.483, -1.519, 10.04], [-8.483, -10.634, 10.04], [-1.971, -1.519, 10.04], [-11.052, -7.596, 10.04], [-4.54, -7.596, 10.04], [-4.54, -4.557, 10.04], [-4.54, 1.519, 10.04], [-4.54, -1.519, 10.04], [-6.512, -9.115, 11.352], [-6.504, -6.076, 11.363], [-6.514, -3.029, 11.386], [-6.525, 3.035, 11.364], [-6.517, -0.011, 11.387], [-9.759, -9.095, 11.988], [-9.779, -6.098, 11.988], [-9.77, -3.041, 12.036], [-3.261, 0.002, 12.033], [-3.26, -3.036, 12.039], [-9.772, -7.596, 13.227], [-9.78, -4.606, 13.214], [-3.271, -4.571, 13.264], [-3.255, 1.566, 13.213], [-3.256, -1.502, 13.268], [-6.516, -9.118, 13.336], [-6.507, -6.064, 13.373], [-6.541, -3.036, 13.426], [-6.528, 3.024, 13.374], [-6.497, -0.003, 13.427], [-11.748, -7.61, 13.315], [-5.229, -7.61, 13.291], [-5.221, -4.543, 13.32], [-5.213, 1.524, 13.27], [-5.209, -1.524, 13.371], [-7.795, -7.584, 13.322], [-7.821, -4.565, 13.274], [-7.828, -1.516, 13.37], [-7.806, -10.624, 13.288], [-1.303, -1.535, 13.327], [-9.733, -9.074, 14.506], [-9.808, -6.121, 14.503], [-9.849, -3.217, 14.606], [-3.208, 0.174, 14.601], [-3.27, -3.038, 14.592], [-18.455, -10.708, 16.418], [-14.938, -8.696, 16.397], [-19.983, -15.51, 16.493], [-16.871, -13.214, 16.433], [-19.848, -8.113, 16.457], [-23.306, -18.06, 16.472], [-18.605, -18.191, 16.42], [-21.607, -12.768, 16.356], [-20.668, -10.562, 16.424], [-17.519, -8.496, 16.355], [-22.336, -15.338, 16.479], [-19.28, -13.151, 16.456], [-15.753, -11.089, 16.439], [-12.622, -8.791, 16.502], [-20.521, -18.262, 16.418], [-17.682, -15.607, 16.393], [-19.978, -11.854, 18.347], [-16.722, -9.602, 18.264], [-21.666, -16.737, 18.263], [-18.306, -14.572, 18.325], [-15.114, -12.19, 18.29], [-18.31, -6.999, 18.33], [-19.924, -19.537, 18.354], [-23.204, -14.143, 18.24], [-19.16, -9.398, 18.346], [-15.94, -7.101, 18.236], [-20.827, -14.254, 18.334], [-17.511, -12.107, 18.288], [-14.322, -9.725, 18.324], [-23.984, -16.664, 18.266], [-19.215, -16.902, 18.352], [-15.91, -14.685, 18.264], [-18.347, -10.728, 20.27], [-15.092, -8.449, 20.27], [-19.975, -15.665, 20.27], [-16.72, -13.386, 20.27], [-19.975, -8.07, 20.27], [-23.231, -17.944, 20.27], [-18.347, -18.324, 20.27], [-21.603, -13.007, 20.27], [-20.789, -10.538, 20.27], [-17.534, -8.26, 20.27], [-22.417, -15.475, 20.27], [-19.161, -13.197, 20.27], [-15.906, -10.918, 20.27], [-12.65, -8.639, 20.27], [-20.789, -18.134, 20.27], [-17.534, -15.855, 20.27], [-19.975, -11.867, 22.352], [-16.72, -9.589, 22.352], [-21.603, -16.804, 22.352], [-18.347, -14.526, 22.352], [-15.092, -12.247, 22.352], [-18.347, -6.93, 22.352], [-19.975, -19.463, 22.352], [-23.231, -14.146, 22.352], [-19.161, -9.399, 22.353], [-15.906, -7.12, 22.353], [-20.789, -14.336, 22.353], [-17.534, -12.057, 22.353], [-14.278, -9.779, 22.353], [-24.045, -16.614, 22.353], [-19.161, -16.994, 22.353], [-15.906, -14.716, 22.353]]}, "structure_relaxed_by_DFT": {"cell_angstrom": [[-6.511, 3.038, 0.0], [-6.511, -12.153, 0.0], [0.0, 0.0, 27.853]], "elements": ["F", "F", "F", "F", "F", "Mg", "Mg", "Mg", "Mg", "Mg", "Mg", "Mg", "Mg", "Mg", "Mg", "F", "F", "F", "F", "F", "F", "F", "F", "F", "F", "F", "F", "F", "F", "F", "F", "F", "F", "F", "F", "Mg", "Mg", "Mg", "Mg", "Mg", "Mg", "Mg", "Mg", "Mg", "Mg", "F", "F", "F", "F", "F", "F", "F", "F", "F", "F", "F", "F", "F", "F", "F", "F", "F", "F", "F", "F", "Mg", "Mg", "Mg", "Mg", "Mg", "Mg", "Mg", "Mg", "Mg", "Mg", "F", "F", "F", "F", "F", "F", "F", "F", "F", "F", "F", "F", "F", "F", "F", "Cr", "Cr", "Cr", "Cr", "Cr", "Cr", "Cr", "Cr", "Cr", "Cr", "Cr", "Cr", "Cr", "Cr", "Cr", "Cr", "Cr", "Cr", "Cr", "Cr", "Cr", "Cr", "Cr", "Cr", "Cr", "Cr", "Cr", "Cr", "Cr", "Cr", "Cr", "Cr", "Cr", "Cr", "Cr", "Cr", "Cr", "Cr", "Cr", "Cr", "Cr", "Cr", "Cr", "Cr", "Cr", "Cr", "Cr", "Cr", "Cr", "Cr", "Cr", "Cr", "Cr", "Cr", "Cr", "Cr", "Cr", "Cr", "Cr", "Cr", "Cr", "Cr", "Cr", "Cr"], "positions_angstrom": [[-9.766, -9.119, 5.5], [-9.766, -6.081, 5.5], [-9.766, -3.042, 5.5], [-3.255, -0.004, 5.5], [-3.255, -3.042, 5.5], [-9.764, -7.6, 6.635], [-9.764, -4.561, 6.635], [-3.253, -4.561, 6.635], [-3.253, 1.515, 6.635], [-3.253, -1.523, 6.635], [-6.509, -9.118, 6.85], [-6.509, -6.079, 6.85], [-6.509, -3.041, 6.85], [-6.509, 3.035, 6.85], [-6.509, -0.003, 6.85], [-11.793, -7.598, 6.673], [-5.281, -7.598, 6.673], [-5.281, -4.56, 6.673], [-5.281, 1.516, 6.673], [-5.281, -1.522, 6.673], [-7.736, -7.598, 6.669], [-7.736, -4.56, 6.669], [-7.736, -1.522, 6.669], [-7.736, -10.637, 6.669], [-1.224, -1.522, 6.669], [-9.764, -9.117, 8.052], [-9.764, -6.079, 8.052], [-9.764, -3.04, 8.052], [-3.253, -0.002, 8.052], [-3.253, -3.04, 8.052], [-6.511, -9.115, 8.766], [-6.511, -6.077, 8.766], [-6.511, -3.039, 8.766], [-6.511, 3.038, 8.766], [-6.511, -0.0, 8.766], [-6.511, -7.596, 10.04], [-6.511, -4.557, 10.04], [-6.511, -1.519, 10.04], [-6.511, -10.634, 10.04], [-6.511, 1.519, 10.04], [-9.767, -9.115, 10.04], [-9.767, -6.076, 10.04], [-3.256, -6.076, 10.04], [-3.256, 0.0, 10.04], [-3.256, -3.038, 10.04], [-8.483, -7.596, 10.04], [-8.483, -4.557, 10.04], [-8.483, -1.519, 10.04], [-8.483, -10.634, 10.04], [-1.971, -1.519, 10.04], [-11.052, -7.596, 10.04], [-4.54, -7.596, 10.04], [-4.54, -4.557, 10.04], [-4.54, 1.519, 10.04], [-4.54, -1.519, 10.04], [-6.513, -9.115, 11.314], [-6.504, -6.071, 11.328], [-6.506, -3.028, 11.352], [-6.522, 3.033, 11.328], [-6.52, -0.01, 11.352], [-9.773, -9.105, 11.954], [-9.765, -6.087, 11.953], [-9.754, -3.027, 12.003], [-3.274, -0.01, 12.003], [-3.259, -3.038, 12.026], [-9.77, -7.596, 13.187], [-9.773, -4.595, 13.183], [-3.259, -4.576, 13.274], [-3.258, 1.557, 13.185], [-3.264, -1.5, 13.275], [-6.513, -9.115, 13.307], [-6.516, -6.084, 13.342], [-6.51, -3.051, 13.381], [-6.516, 3.045, 13.343], [-6.523, 0.013, 13.381], [-11.74, -7.594, 13.205], [-5.224, -7.605, 13.21], [-5.211, -4.571, 13.262], [-5.224, 1.523, 13.233], [-5.222, -1.509, 13.339], [-7.8, -7.599, 13.205], [-7.806, -4.56, 13.23], [-7.812, -1.528, 13.341], [-7.806, -10.624, 13.212], [-1.31, -1.506, 13.264], [-9.733, -9.076, 14.461], [-9.804, -6.114, 14.453], [-9.82, -3.217, 14.589], [-3.223, 0.177, 14.589], [-3.268, -3.039, 14.612], [-18.37, -10.783, 16.525], [-15.024, -8.495, 16.417], [-19.983, -15.661, 16.505], [-16.776, -13.312, 16.52], [-19.906, -8.052, 16.496], [-23.246, -17.989, 16.439], [-18.358, -18.329, 16.492], [-21.598, -12.887, 16.427], [-20.749, -10.48, 16.526], [-17.523, -8.375, 16.426], [-22.393, -15.427, 16.439], [-19.214, -13.209, 16.495], [-15.834, -10.99, 16.523], [-12.627, -8.636, 16.505], [-20.765, -18.121, 16.484], [-17.585, -15.81, 16.414], [-19.99, -11.875, 18.611], [-16.695, -9.6, 18.585], [-21.608, -16.807, 18.593], [-18.347, -14.519, 18.598], [-15.073, -12.242, 18.616], [-18.32, -6.927, 18.6], [-19.974, -19.47, 18.588], [-23.223, -14.127, 18.57], [-19.132, -9.387, 18.611], [-15.899, -7.135, 18.568], [-20.802, -14.334, 18.6], [-17.538, -12.058, 18.616], [-14.263, -9.781, 18.599], [-24.027, -16.608, 18.594], [-19.15, -16.983, 18.587], [-15.916, -14.701, 18.584], [-18.34, -10.726, 20.712], [-15.085, -8.447, 20.712], [-19.968, -15.663, 20.712], [-16.713, -13.384, 20.712], [-19.968, -8.067, 20.712], [-23.224, -17.941, 20.712], [-18.34, -18.321, 20.712], [-21.596, -13.004, 20.712], [-20.782, -10.536, 20.713], [-17.527, -8.257, 20.713], [-22.41, -15.473, 20.713], [-19.154, -13.194, 20.713], [-15.899, -10.915, 20.713], [-12.643, -8.637, 20.713], [-20.782, -18.131, 20.713], [-17.527, -15.852, 20.713], [-19.968, -11.865, 22.795], [-16.713, -9.586, 22.795], [-21.596, -16.802, 22.795], [-18.34, -14.523, 22.795], [-15.085, -12.245, 22.795], [-18.34, -6.928, 22.795], [-19.968, -19.46, 22.795], [-23.224, -14.144, 22.795], [-19.154, -9.396, 22.795], [-15.899, -7.118, 22.795], [-20.782, -14.333, 22.795], [-17.527, -12.055, 22.795], [-14.271, -9.776, 22.795], [-24.038, -16.612, 22.795], [-19.154, -16.992, 22.795], [-15.899, -14.713, 22.795]]}, "run_times": ["search of a film's placings with PET-MAD (154 atoms): 132 s on 16 vCPUs (AMD EPYC).", "r²SCAN+rVV10 relaxation of a slab in our DFT code (154 atoms): 529 s on 60 vCPUs (AMD EPYC).", "r²SCAN+rVV10 relaxation of a slab in our DFT code, 5 runs (64 to 90 atoms): 34 to 285 s each on 16 vCPUs (AMD EPYC, Intel Xeon).", "r²SCAN+rVV10 levels of a slab in our DFT code (154 atoms): 254 s on 60 vCPUs (AMD EPYC)."]}